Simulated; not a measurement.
{"formula": "Y2Ni2Cu3", "space_group": "C2/m", "property": "optical response and colour of a metal", "method": {"name": "r²SCAN", "program": "dft", "known_error": "In our tests on 21 metals, its reflectance near 633 nm missed the measured one by 4 percentage points in the median, but by 19 to 28 in copper, TiN and AuAl₂, and in an earlier test by 38 in VN."}, "notes": ["The spectrum is that of independent particles, without local fields or spin–orbit coupling. The free electrons' damping isn't calculated, but taken as 0.1 eV. The transitions between bands are smeared by 0.1 eV, and their lifetimes, which would smooth peaks and dips, are left out.", "A reflectance is a flat surface's at normal incidence, and the colour is that of its mirror reflection in daylight. They and ε are means over polarisations. The film is free-standing and has that mean ε, and the sunlight is AM1.5G. The sphere is far smaller than the wavelength, and a value for a range is a mean over photon energy.", "r²SCAN puts the filled d bands of Cu too high, so any transitions from them begin too low, in a true metal by some tenths of an eV.", "The lowest plasmon is taken as the first energy at which ε₁ rises through zero with an ε₂ under 2, or under 5 if that zero is sharp. The strongest peak of energy loss can lie far higher. Over 8 eV ε₁ often grazes zero, so the plasmon can be many eV wide, and another zero could have counted. Its energy hasn't been tested against measurement."], "values": {"unscreened_plasma_energy_of_free_electrons_eV": 4.03, "least_unscreened_plasma_energy_over_polarisations_eV": 2.73, "polarisation_of_plasmon_and_onset": "in the direction in which the crystal conducts best", "lowest_plasmon_eV": 12.4, "interband_onset_eV": null, "reflectance_percent": {"450 nm": 55, "550 nm": 58, "633 nm": 59, "650 nm": 59}, "permittivity_at_633_nm": {"ε1": -5.4, "ε2": 19}, "interband_ε2": {"0.5 eV": 86, "0.75 eV": 54, "1 eV": 34, "1.25 eV": 30, "1.5 eV": 24, "2 eV": 19, "3 eV": 11, "5 eV": 5.9}, "plasmonic_quality_−ε1/ε2_at_633_nm": 0.28, "colour_CIELAB": {"L*": 81, "a*": 0, "b*": 3, "C*": 3}, "sunlight_absorbed_by_an_opaque_piece_percent": 37, "daylight_through_a_10_nm_film_percent": 25, "width_of_hyperbolic_range_eV": 0.0, "absorption_of_a_small_sphere_in_water_um2_per_um3": {"400 to 700 nm": 18, "700 to 1350 nm": 5.1}, "mean_interband_ε2_from_800_to_2500_nm": 42}, "structure": {"cell": {"a": 9.593, "b": 4.025, "c": 6.31, "beta": 112.48}, "sites": [["Y", "4i", 0.3554, 0, 0.2515], ["Ni", "4i", 0.1134, 0, 0.4301], ["Cu", "2a", 0, 0, 0], ["Cu", "4i", 0.3638, 0, 0.7809]], "relaxed_in": "r²SCAN", "starting_structure": "a calculated one from the Alexandria database"}, "ground_state": {"method": "r²SCAN", "program": "dft", "energy_above_hull_meV_per_atom": 63, "magnetic_order": "none"}, "notes_on_the_results": {"notes": ["The free electrons' plasma energy is 4.03 eV (4.7 nearly perpendicular to the ab plane, 4.4 along b and 2.7 at 3° from a). The plasmon is given for light polarised in the direction in which the crystal conducts best. With the transitions between bands, the lowest plasmon lies at 12.40 eV, where that polarisation's ε₁ rises through zero and ε₂, with the free electrons' part, is 1.2.", "For light polarised in the direction in which the crystal conducts best, the ε₂ of the transitions between bands is already over 1 at 0.3 eV, the lowest energy that is looked at, so no onset is given. A clear window, in which it stays under 1 just above the plasmon, is looked for only where the plasmon lies under 5 eV.", "At 633 nm, depending on the polarisation, the reflectance runs from 53 to 62%, a contrast of 9 points.", "The absorption of a small sphere of it in water has no strong, clear peak between 0.5 and 5 eV, but rises to 86 μm² per μm³ by 5 eV. The sphere's plasmon needs ε₁ near −3.5 and a small ε₂.", "From 2.65 eV to 3.48 eV, ε₁ is negative for one polarisation and positive for another, and that is the widest of several such stretches. But to count as hyperbolic it has to be larger in size than ε₂ in both, and no such range is 0.05 eV wide. Within that stretch it comes nearest at 2.84 eV, where ε is −8.1 + 13i along b and 0.81 + 12i at 9° from a."]}, "run_times": {"this_property": ["r²SCAN single point with independent-particle optics (7 atoms, 525 k-points, 114 bands, k·p interpolation between the k-points): 88 s on 4 vCPUs (AMD EPYC)."]}}